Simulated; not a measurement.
{"formula": "YAu3Zn9", "space_group": "C2/m", "property": "relaxed structure and formation energy", "method": {"name": "r²SCAN", "program": "our DFT code", "known_error": "On alloys and other crystals with few anions or none in our tests, it missed measured formation enthalpies by 0.05 eV per atom and volumes by 1.5% on average. Its competing phases and elements may have used any of our builds. Put on one zero, their energies agreed within 0.13 meV per atom in nine of ten, but about one magnetic run in fifty ended in another state."}, "notes": ["A learned potential took the relaxation's first steps, and DFT finished it. No distortion of lower symmetry was looked for, except any that an order of spins or orbitals brings, so the crystal may be unstable against one.", "The values with spin–orbit coupling rest on a further run, with no atom moved. All the others leave it out. In our tests on six compounds, our DFT code and VASP differed by 0.01 eV per atom on average in the coupling's effect on the formation energy.", "The hull is built from a list of measured and predicted phases of these elements, in the same method. Most of those were relaxed by a learned potential and then loosely by DFT, which in a few left the potential's cell as it was.", "In our tests the cohesive energies of 22 transition metals missed by 0.4 eV per atom on average, and a compound carries its elements' errors in proportion.", "The states at the Fermi level are averaged over about 0.1 eV.", "A label such as Au1 counts that element's sites, in the structure's order.", "The formation energy is relative to hcp Y (ferromagnetic in r²SCAN, unlike the real metal; the moments lower that metal by about 40 meV per Y atom), fcc Au and hcp Zn.", "Our list of phases has no other structure of this formula, so none was compared."], "structure": {"cell": {"a": 5.419, "b": 12.537, "c": 6.789, "beta": 112.95}, "sites": [["Y", "2a", 0, 0, 0], ["Au", "2c", 0, 0, 0.5], ["Au", "4e", 0.25, 0.25, 0], ["Zn", "2d", 0, 0.5, 0.5], ["Zn", "8j", 0.0992, 0.395, 0.2157], ["Zn", "8j", 0.1881, 0.1769, 0.3593]], "relaxed_in": "r²SCAN", "before_relaxation": {"source": "a calculated one from the Alexandria database", "space_group": "C2/m", "cell": {"a": 5.537, "b": 12.696, "c": 6.844, "beta": 113.12}, "sites": [["Y", "2a", 0, 0, 0], ["Au", "2c", 0, 0, 0.5], ["Au", "4e", 0.25, 0.25, 0], ["Zn", "2d", 0, 0.5, 0.5], ["Zn", "8j", 0.0985, 0.3955, 0.2145], ["Zn", "8j", 0.1814, 0.1766, 0.3589]]}}, "values": {"formation_energy_eV_per_atom": -0.262, "energy_above_hull_meV_per_atom": 61, "cohesive_energy_eV_per_atom": 2.39, "band_gap_eV": 0.0, "states_at_fermi_level_per_eV_per_atom": 0.35, "unenhanced_sommerfeld_coefficient_mJ_per_K2_per_mol_of_atoms": 0.84, "density_g_per_cm3": 9.92, "volume_Å3_per_atom": 16.34, "magnetic_order": "none", "formation_energy_with_spin_orbit_eV_per_atom": -0.274, "band_gap_with_spin_orbit_eV": 0.0, "states_at_fermi_level_with_spin_orbit_per_eV_per_atom": 0.35, "dimensions_of_bonding": 3, "is_polar": false, "nearest_neighbours_Å": {"Zn–Zn": 2.54, "Au–Zn": 2.62, "Y–Zn": 3.16}, "neighbours": {"Y": "14 Zn at 3.16 to 3.42 Å and 6 Au (2 at 3.39 and 4 at 3.41 Å)", "Au1": "10 Zn (4 at 2.63, 2 at 2.71 and 4 at 2.76 Å) and 2 Y at 3.39 Å [icosahedron]", "Au2": "8 Zn at 2.62 to 2.81 Å, 2 Au at 2.71 Å and 2 Y at 3.41 Å [icosahedron]", "Zn1": "8 Zn (4 at 2.56 and 4 at 2.73 Å), 2 Au at 2.71 Å and 2 Y at 3.42 Å [icosahedron]", "Zn2": "7 Zn at 2.56 to 3.09 Å, 3 Au (1 at 2.62, 1 at 2.63 and 1 at 2.66 Å) and 2 Y at 3.27 and 3.33 Å", "Zn3": "10 Zn at 2.54 to 3.29 Å, 3 Au (1 at 2.75, 1 at 2.76 and 1 at 2.81 Å) and 1 Y at 3.16 Å"}, "lowest_mixture_of_other_formulas": [{"formula": "YAu2Zn9", "space_group": "I4_1/amd", "share_of_atoms": 0.462, "formation_energy_eV_per_atom": -0.311, "structure_is_from": "Alexandria"}, {"formula": "AuZn3", "space_group": "Pm-3n", "share_of_atoms": 0.308, "formation_energy_eV_per_atom": -0.18, "structure_is_from": "the Materials Project"}, {"formula": "YAu2Zn3", "space_group": "P6/mmm", "share_of_atoms": 0.231, "formation_energy_eV_per_atom": -0.538, "structure_is_from": "OQMD"}], "energy_above_that_mixture_meV_per_atom": 61}, "notes_on_the_results": {"notes": ["No lower state came from starting with parallel spins."]}, "run_times": {"relaxation_and_ground_state": ["The learned potential PET-MAD, first guess at the structure, which DFT may not use (13 atoms): 15 s on 4 vCPUs (AMD EPYC).", "Our DFT code, r²SCAN single point, 2 runs (13 atoms): 38 s (48 k-points, spin-polarised) and 39 s (192 k-points, light settings) on 4 vCPUs (Intel Xeon).", "Our DFT code, r²SCAN single point, 3 runs (13 atoms): from 20 s (192 k-points, spin-polarised, light settings) to 26 s (432 k-points) on 16 vCPUs (Intel Xeon), summing to 66 s.", "Our DFT code, r²SCAN relaxation, 2 runs (13 atoms): 40 s (240 k-points, 5 steps) and 49 s (432 k-points, 4 steps) on 16 vCPUs (Intel Xeon).", "Our DFT code, r²SCAN single point with band energies (13 atoms, 240 k-points, bands at 295 k-points): 30 s on 16 vCPUs (Intel Xeon).", "Our DFT code, r²SCAN single point with density of states (13 atoms, 108 k-points, 864-point k-mesh for the density of states): 28 s on 16 vCPUs (Intel Xeon).", "Our DFT code, r²SCAN+SOC single point with density of states (13 atoms, 108 k-points, 864-point k-mesh for the density of states): 96 s on 16 vCPUs (Intel Xeon).", "Together these used 89 vCPU-minutes."]}}